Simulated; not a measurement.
{"formula": "SrPd3Sn2", "space_group": "P6/mmm", "property": "electric field gradients and quadrupole couplings", "method": {"name": "r²SCAN", "program": "our DFT code", "known_error": "In our tests on 74 crystals, 83 quadrupole couplings of various elements lay typically 10% from the measured ones, and within 25% four times in five, though small ones can be far off."}, "notes": ["The gradients are for atoms at rest. Vzz is the tensor's principal value of largest size. A coupling is the size of eQVzz/h, for the isotope's tabulated quadrupole moment Q (Stone, IAEA, INDC(NDS)-0833, 2021).", "Spin–orbit coupling is left out, which can move the gradients at and beside Sn. In our tests it moved some heavy elements' by next to nothing, and Bi's in Bi₂Se₃ by over half.", "The gradient at Pd is what is left of large parts that cancel. In our repeats of gradients over 0.3 × 10²¹ V/m² that passed our other checks, our DFT code's and VASP's sizes differed by over a quarter at 3 of 36 sites of Pd and 12 of 55 of Pt."], "caution": "Some of these results are doubtful; see the notes after them.", "structure": {"cell": {"a": 5.984, "c": 4.169}, "sites": [["Sr", "1a", 0, 0, 0], ["Pd", "3g", 0.5, 0, 0.5], ["Sn", "2c", "1/3", "2/3", 0]], "relaxed_in": "r²SCAN", "starting_structure": "a calculated one from the Alexandria database"}, "values": {"sites": {"Sr": {"Vzz_1e21_V_per_m2": 4.07, "asymmetry": 0.0, "isotope": "87Sr", "quadrupole_coupling_size_MHz": 30.0, "highest_NQR_line_MHz": 5.01}, "Pd": {"Vzz_1e21_V_per_m2": -2.37, "asymmetry": 0.32, "Vzz_axis": "at right angles to c", "isotope": "105Pd", "quadrupole_coupling_size_MHz": 37.8, "highest_NQR_line_MHz": 11.1}, "Sn": {"Vzz_1e21_V_per_m2": -15.3, "asymmetry": 0.0}}}, "ground_state": {"method": "r²SCAN", "program": "our DFT code", "energy_above_hull_meV_per_atom": 41, "magnetic_order": "none"}, "notes_on_the_results": {"notes": ["By Löwdin's projections, Pd's d orbitals hold 9.39 electrons, and dxy + dx²−y² − (dxz + dyz)/2 − dz² is +0.07, with z along the axis of Vzz. These counts move charge from anions to cations, so they compare only between sites with like neighbours, and to about 0.03 electron. A positive imbalance makes Vzz more positive, but uneven p orbitals, which aren't counted, often outweigh it.", "At Sr and Sn, a coarser mesh of k-points may change the gradient by up to a quarter, or by 0.04 × 10²¹ V/m² where it is small."]}, "run_times": {"this_property": ["Our DFT code, r²SCAN single point with electric field gradients (6 atoms, 3,920 k-points): 10 s on 16 vCPUs (AMD EPYC).", "Our DFT code, r²SCAN single point with electric field gradients (6 atoms, 1,815 k-points): 19 s on 4 vCPUs (AMD EPYC).", "Our DFT code, r²SCAN single point (6 atoms, 768 k-points): 14 s on 4 vCPUs (AMD EPYC).", "Together these used 4.9 vCPU-minutes."]}}